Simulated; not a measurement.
{"formula": "Cr3Si", "space_group": "Pm-3n", "property": "relaxed structure and ground state", "method": {"name": "PBEsol", "program": "dft", "in_general": "The crystal is relaxed with density functional theory in a plane-wave PAW code, using PBEsol, a GGA functional, with spin. DFT starts from a learned potential's guess (PET-MAD or PET-OMat) where that lies near the starting structure, and from the starting structure too where the guess goes far. A few collinear magnetic orders are tried wherever a moment survives, and the relaxation keeps the starting symmetry unless such an order lowers it. All this is at 0 K, for perfectly ordered crystals, without zero-point energy, spin–orbit coupling, a Hubbard U or long-range dispersion forces."}, "values": {"volume_Å3_per_atom": 11.13, "density_g_per_cm3": 6.87, "formation_energy_eV_per_atom": -0.398, "band_gap_eV": 0.0, "magnetic_order": "none"}, "structure": {"cell": {"a": 4.465}, "sites": [["Cr", "6c", 0.25, 0, 0.5], ["Si", "2a", 0, 0, 0]], "relaxed_in": "PBEsol", "starting_structure": "a measured one from the Crystallography Open Database", "before_relaxation": {"space_group": "Pm-3n", "cell": {"a": 4.555}, "sites": [["Cr", "6c", 0.25, 0, 0.5], ["Si", "2a", 0, 0, 0]]}}, "measured": ["Measured at an unlisted temperature: a = 4.555 Å (Arkiv foer Kemi, Mineralogi och Geologi, A 11, 1, 1933; COD 1010032). Cells that old were often given in kX units, and so may be 0.2% too short. The relaxed volume is 5.8% smaller."], "notes_on_the_results": {"notes": ["Relaxed Cr₃Si: space group Pm-3n, 8 atoms in the primitive cell, 11.13 Å³ per atom, 6.87 g/cm³", "Neighbours: Cr has 10 Cr (2 at 2.23 and 8 at 2.73 Å) and 4 Si at 2.50 Å. Si has 12 Cr at 2.50 Å [icosahedron]. The shortest Si–Si distance is 3.87 Å.", "Formation energy: −0.398 eV per atom, from bcc Cr (space group Im-3m) and Si (space group Fd-3m).", "Magnetism: no moments. No lower state came from starting with parallel or opposed spins.", "Band gap (PBEsol): none, so it is a metal. The density of states at the Fermi level, averaged over about 0.1 eV, is 0.65 per eV per atom."]}, "run_times": {"this_calculation": ["PBEsol single point, 18 runs: from 2 s (8 atoms, 500 k-points, light settings) to 3.0 min (16 atoms, 250 k-points, spin-polarised, light settings) on 4 vCPUs (Intel Xeon), summing to 15 min.", "PBEsol single point (16 atoms, 6×6×6 k-mesh, spin-polarised, light settings): 15 s on 16 vCPUs (Intel Xeon).", "PBEsol relaxation (8 atoms, 500 k-points, 4 steps): 11 s on 4 vCPUs (Intel Xeon).", "PBEsol single point with band energies, 2 runs (8 atoms, 500 k-points, bands at 118 k-points): 5 to 6 s each on 4 vCPUs (AMD EPYC).", "Together these used 65 vCPU-minutes."]}}